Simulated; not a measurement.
{"formula": "Bi6RuO12", "space_group": "P-1", "property": "altermagnetism and spin splitting", "method": {"name": "r²SCAN", "program": "dft", "known_error": "Its classing of a given order agreed with a second analysis for all 137 antiferromagnets in our tests, so it is as sure as the calculated order and structure."}, "notes": ["These values belong to the calculated collinear order, which may well not be the real one, and another order would have others.", "The values leave out spin–orbit coupling.", "The remaining notes are on the crystal's structure and ground state.", "Without a U, r²SCAN can turn an insulating oxide or halide with moments into a metal.", "The magnetic orders were compared without spin–orbit coupling, which is strong on Ru, and can change which is lowest.", "r²SCAN can give a metal moments that are too large, or that the real one lacks, and can choose the wrong order."], "caution": "The crystal's structure or ground state is in some doubt; see the notes after the results.", "structure": {"cell": {"a": 6.677, "b": 6.686, "c": 6.745, "alpha": 98.69, "beta": 101.7, "gamma": 100.14}, "sites": [["Bi", "2i", 0.1476, 0.5865, 0.2908], ["Bi", "2i", 0.2913, 0.143, 0.5837], ["Bi", "2i", 0.4176, 0.7076, 0.8532], ["Ru", "1a", 0, 0, 0], ["O", "2i", 0.0144, 0.7153, 0.935], ["O", "2i", 0.0717, 0.977, 0.2894], ["O", "2i", 0.1748, 0.4159, 0.5426], ["O", "2i", 0.2948, 0.0683, 0.9898], ["O", "2i", 0.4255, 0.5514, 0.1772], ["O", "2i", 0.4413, 0.8004, 0.5584]], "relaxed_in": "r²SCAN", "starting_structure": "a calculated one from the Alexandria database"}, "values": {"is_altermagnet": false, "largest_spin_moment_within_a_sphere_μB": 1.06}, "ground_state": {"method": "r²SCAN", "program": "dft", "energy_above_hull_meV_per_atom": 25, "magnetic_order": "antiferromagnetic"}, "notes_on_the_results": {"notes": ["In the calculated order, spins are parallel out to 6.68 Å, and opposed in all of the Ru–Ru pairs at 6.74 Å and in all at 8.47 Å. The real crystal's pattern can be another.", "It isn't an altermagnet, since a translation takes one spin's atoms to the other's, which makes the two spins' bands the same at every k-point. None of the orders that were searched is one.", "The remaining notes are on the crystal's structure and ground state.", "The crystal's relaxation began in space group R-3 with 19 atoms in the primitive cell, and didn't keep that symmetry.", "Against the structure on which the magnetic orders were first compared, the lowest one's relaxation strains the crystal by up to 1.9% and shifts atoms by up to 0.12 Å."]}}